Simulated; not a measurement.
{"formula": "V6C2N", "space_group": "P-31m", "property": "Bader charges", "method": {"name": "r²SCAN, with Bader's analysis of the density", "program": "our DFT code", "known_error": "In our tests on over 100 crystals, our DFT code's and VASP's mean charges of an element differed by 0.01 e in the median, and by about 0.3 e at most, in perchlorates, where our DFT code's match a calculation with all the electrons."}, "notes": ["A Bader charge is not an oxidation state: in a salt it's usually smaller, and in an alloy it also counts how the atoms share the space.", "Our own script averages the atoms' charges, and gives any maximum of the density on a bond between two like atoms of a non-metal or metalloid to those atoms.", "Electrons between the atoms, as in an electride, count as an atom's unless the density has a maximum there."], "structure": {"cell": {"a": 4.961, "c": 4.477}, "sites": [["V", "6k", 0.3403, 0, 0.2589], ["C", "2c", "1/3", "2/3", 0], ["N", "1b", 0, 0, 0.5]], "relaxed_in": "r²SCAN", "starting_structure": "a calculated one, made by putting other elements into a structure from the Materials Project or the Crystallography Open Database and relaxing it with the learned potential PET-OMat"}, "values": {"mean_charges_e": {"V": 0.94, "C": -1.9, "N": -1.83}, "mean_basin_volumes_Å3": {"V": 10.6, "C": 10.8, "N": 10.1}}, "ground_state": {"method": "r²SCAN", "program": "our DFT code", "energy_above_hull_meV_per_atom": 0, "magnetic_order": "none"}, "run_times": {"this_property": ["Our DFT code, r²SCAN single point with Bader charges (9 atoms, 1,100 k-points): 26 s on 4 vCPUs (AMD EPYC)."]}}